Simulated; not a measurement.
{"series": "Cd through openings in monolayer 1T-HfSe₂", "what_changes": "the opening", "about": "These values are gathered from the members' own records, and the series may have further members that aren't given here. A pair of members is compared in the methods that have both. The methods disagree on it if two put it in opposite orders, each by more than any stated margin, and it's otherwise too close to tell if one is within that margin. Signs are counted likewise. A percentage is null where the mean size is within the margin. Agreement between methods doesn't show that they're right.", "quantities": [{"quantity": "the barrier for one neutral atom to pass through, from where it lands on the upper face (0 where it falls into the opening; a low one can hide a deep trap, as it leaves out the energy to get away), in eV", "methods_and_checks": ["Plane-wave PAW DFT in our DFT code, on a neutral, free-standing sheet. r²SCAN+rVV10 (in TaS₂ and NbS₂, rev-vdW-DF2) relaxed the minima and paths, which the learned potential PET-MAD-S 1.6 proposed, and the other functionals are single points at its structures. The barriers are unchecked, as we found no measured one for a metal's passage through a known opening. Against related measurements, mostly on supported sheets or bulk crystals, r²SCAN+rVV10 missed two of our marks. Taking a top under the free atom's energy plus 0.3 eV as passable, it gave 4 of 5 reported outcomes (3 of them inferred with DFT's help), but not the only one that was blocked, Au at bilayer silica. For K on graphene it gave a binding 46% (0.46 eV) stronger, and a height just over 7% lower, than those on graphite, against marks of 25% and 7%. It met our marks on 6 bond lengths in graphene's holes (1.2% off on average; 4 are EXAFS fits of N-doped carbon powders) and on adatoms' sites and magnetism (5 of 6 right, but not Co's site). The search can miss a lower path or minimum. A second one, with other random starts and twice the effort, moved 5 of 58 random cases' barriers by over 0.1 eV: one down by 0.4 eV (53%), and four up by 8 to 14%. Another learned potential led DFT to a barrier over 0.1 eV lower in 2 of 27 (by 4 to 5%), and to such a deeper minimum in 1 of 28 (by 7% of its binding). Cells about twice as large moved 10 barriers by 0.05 eV on average (1.5% of their mean, but 45% of the smallest), and their binding energies by up to 7%, though the cases that depend most on the k-mesh weren't among them. In 4 cases VASP, on the same structures, differed by up to 0.02 eV in the barrier (at most 8%) and up to 0.13 eV in the binding energy (29% of that one)."], "members": [{"member": "no defect", "note": "The finer k-mesh moved r²SCAN+rVV10's barrier from 3.15 to 3.87 eV, so it probably depends on the cell's size too.", "r²SCAN+rVV10": 3.87, "HSE06+rVV10": 3.92, "rev-vdW-DF2": 3.58, "RPBE": 3.86}, {"member": "one Se vacancy in the upper face", "note": "In r²SCAN+rVV10 the cell's moment is 0 μB at the upper landing and 2 at the top, so the barrier assumes that the spin changes freely on the way.", "r²SCAN+rVV10": 2.85, "HSE06+rVV10": 2.88, "rev-vdW-DF2": 2.92, "RPBE": 2.88}, {"member": "two Se vacancies, one in each face and as close as they can be", "r²SCAN+rVV10": 1.18, "HSE06+rVV10": 1.21, "rev-vdW-DF2": 1.19, "RPBE": 1.47}], "agreement": {"margin": 0.1, "all methods": {"on_each_member's_sign": {"agree": 3, "disagree": 0}, "on_each_pair's_order": {"agree": 3, "disagree": 0}}, "HSE06+rVV10 against r²SCAN+rVV10": {"on_each_member's_sign": {"agree": 3, "disagree": 0}, "on_each_pair's_order": {"agree": 3, "disagree": 0}, "mean_difference": 0.0367, "mean_absolute_difference_as_percent_of_the_mean_size": 1.4, "mean_absolute_difference_in_changes_between_members_as_percent_of_their_mean_size": 0.7}, "rev-vdW-DF2 against r²SCAN+rVV10": {"on_each_member's_sign": {"agree": 3, "disagree": 0}, "on_each_pair's_order": {"agree": 3, "disagree": 0}, "mean_difference": -0.07, "mean_absolute_difference_as_percent_of_the_mean_size": 4.7, "mean_absolute_difference_in_changes_between_members_as_percent_of_their_mean_size": 13.4}, "RPBE against r²SCAN+rVV10": {"on_each_member's_sign": {"agree": 3, "disagree": 0}, "on_each_pair's_order": {"agree": 3, "disagree": 0}, "mean_difference": 0.103, "mean_absolute_difference_as_percent_of_the_mean_size": 4.2, "mean_absolute_difference_in_changes_between_members_as_percent_of_their_mean_size": 11.2}}}, {"quantity": "the atom's binding energy in the deepest minimum that was found at the opening with the sheet's atoms in their places, from the free atom (positive where it binds), in eV", "methods_and_checks": ["Plane-wave PAW DFT in our DFT code, on a neutral, free-standing sheet. r²SCAN+rVV10 (in TaS₂ and NbS₂, rev-vdW-DF2) relaxed the minima and paths, which the learned potential PET-MAD-S 1.6 proposed, and the other functionals are single points at its structures. The barriers are unchecked, as we found no measured one for a metal's passage through a known opening. Against related measurements, mostly on supported sheets or bulk crystals, r²SCAN+rVV10 missed two of our marks. Taking a top under the free atom's energy plus 0.3 eV as passable, it gave 4 of 5 reported outcomes (3 of them inferred with DFT's help), but not the only one that was blocked, Au at bilayer silica. For K on graphene it gave a binding 46% (0.46 eV) stronger, and a height just over 7% lower, than those on graphite, against marks of 25% and 7%. It met our marks on 6 bond lengths in graphene's holes (1.2% off on average; 4 are EXAFS fits of N-doped carbon powders) and on adatoms' sites and magnetism (5 of 6 right, but not Co's site). The search can miss a lower path or minimum. A second one, with other random starts and twice the effort, moved 5 of 58 random cases' barriers by over 0.1 eV: one down by 0.4 eV (53%), and four up by 8 to 14%. Another learned potential led DFT to a barrier over 0.1 eV lower in 2 of 27 (by 4 to 5%), and to such a deeper minimum in 1 of 28 (by 7% of its binding). Cells about twice as large moved 10 barriers by 0.05 eV on average (1.5% of their mean, but 45% of the smallest), and their binding energies by up to 7%, though the cases that depend most on the k-mesh weren't among them. In 4 cases VASP, on the same structures, differed by up to 0.02 eV in the barrier (at most 8%) and up to 0.13 eV in the binding energy (29% of that one)."], "members": [{"member": "no defect", "note": "The finer k-mesh moved r²SCAN+rVV10's barrier from 3.15 to 3.87 eV, so it probably depends on the cell's size too.", "r²SCAN+rVV10": 0.25, "HSE06+rVV10": 0.26, "rev-vdW-DF2": 0.18, "RPBE": -0.16}, {"member": "one Se vacancy in the upper face", "r²SCAN+rVV10": 1.32, "HSE06+rVV10": 1.36, "rev-vdW-DF2": 1.05, "RPBE": 0.46}, {"member": "two Se vacancies, one in each face and as close as they can be", "r²SCAN+rVV10": 1.26, "HSE06+rVV10": 1.26, "rev-vdW-DF2": 1.07, "RPBE": 0.47}], "agreement": {"margin": 0.1, "all methods": {"on_each_member's_sign": {"disagree": 1}, "on_each_pair's_order": {"disagree": 0, "too_close_to_tell": 1}}, "HSE06+rVV10 against r²SCAN+rVV10": {"on_each_member's_sign": {"agree": 3, "disagree": 0}, "on_each_pair's_order": {"disagree": 0, "too_close_to_tell": 1}, "mean_difference": 0.0167, "mean_absolute_difference_as_percent_of_the_mean_size": 1.8, "mean_absolute_difference_in_changes_between_members_as_percent_of_their_mean_size": 3.7}, "rev-vdW-DF2 against r²SCAN+rVV10": {"on_each_member's_sign": {"agree": 3, "disagree": 0}, "on_each_pair's_order": {"disagree": 0, "too_close_to_tell": 1}, "mean_difference": -0.177, "mean_absolute_difference_as_percent_of_the_mean_size": 18.7, "mean_absolute_difference_in_changes_between_members_as_percent_of_their_mean_size": 18.7}, "RPBE against r²SCAN+rVV10": {"on_each_member's_sign": {"disagree": 1}, "on_each_pair's_order": {"disagree": 0, "too_close_to_tell": 1}, "mean_difference": -0.687, "mean_absolute_difference_as_percent_of_the_mean_size": 72.8, "mean_absolute_difference_in_changes_between_members_as_percent_of_their_mean_size": 42.1}}}]}